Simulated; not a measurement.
{"formula": "Y3AgO6", "space_group": "P-1", "property": "surface energy and band edges", "of": {"face": "(0 0 1)", "termination": "half a plane of Ag, with O at 0.73 Å beneath it as cut"}, "method": {"name": "r²SCAN on a slab, with HSE06 for the band edges that are marked so", "program": "dft", "known_error": "In our tests on ten faces, ionisation energies were on average 0.4 eV off in HSE06 and 0.8 in r²SCAN, and up to 1.1 and 1.7 too low (MgO), and seven faces' affinities 0.3 and 0.4 eV off on average, and up to 0.9 and 1.2; the surface energy is untested."}, "notes": ["The band edges are the crystal's own, and leave out the face's states in the gap.", "The cut leaves half of one plane on each side, and a face that ends in a whole plane can have very different values.", "The cut breaks 10.1 Ag–O (1.99 to 2.02 Å) and 10.1 Y–O (2.49 Å) bonds per nm², for the two new faces together.", "The slab is bare and stoichiometric. A learned potential (PET-OMat) chose its cut and starting positions, from which r²SCAN relaxed it, with its middle held. A reconstruction may have been missed.", "The remaining notes are on the crystal's structure and ground state.", "In our tests on oxides and fluorides of Cu or Ag that is beyond divalent, the gap in r²SCAN was typically 45 to 65% narrower than HSE06's, which may itself be too wide."], "caution": "Some of these results are doubtful; see the notes after them.", "values": {"surface_energy_J_per_m2": 1.31, "ionisation_energy_eV": 6.22, "electron_affinity_eV": 4.78, "ionisation_energy_hse06_eV": 6.9, "electron_affinity_hse06_eV": 4.44, "gap_at_face_eV": 0.79, "filled_surface_states_above_valence_top_eV": 0.64, "tensile_surface_stress_averaged_over_directions_N_per_m": -0.3, "outer_atoms_move_out_from_slab_middle_A": {"Ag": -0.63}}, "structure": {"cell": {"a": 3.565, "b": 5.534, "c": 7.016, "alpha": 90.11, "beta": 102.85, "gamma": 91.29}, "sites": [["Ag", "1a", 0, 0, 0], ["Y", "1b", 0, 0, 0.5], ["Y", "2i", 0.3862, 0.4685, 0.2351], ["O", "2i", 0.1296, 0.8002, 0.7879], ["O", "2i", 0.1662, 0.3134, 0.8935], ["O", "2i", 0.4773, 0.7436, 0.4714]], "relaxed_in": "r²SCAN", "starting_structure": "a guess, made by putting other elements into another crystal's structure, and relaxing or resizing it with learned potentials", "slab": {"atoms": 60, "thickness_A": 20.5, "surface_cell": {"a": 6.52, "b": 6.65, "gamma": 65.6}}}, "ground_state": {"method": "r²SCAN", "program": "dft", "energy_above_hull_meV_per_atom": 0, "magnetic_order": "none"}, "notes_on_the_results": {"notes": ["Relaxing forms new O–O bonds of 1.53 Å.", "It moves Ag atoms by up to 1.2 Å, so the values are of a face that has rearranged, and may no longer end as it was cut."]}, "run_times": {"this_property": ["The learned potential PET-OMat, first guess at the structure, which DFT may not use (10 atoms): 10 s on 4 vCPUs (AMD EPYC).", "The learned potential PET-OMat, screening and relaxations of candidate slabs, 3 runs (at most 128 atoms): from 50 s (1 face) to 7.0 min (15 faces) on 16 vCPUs (AMD EPYC), summing to 8.9 min.", "r²SCAN relaxation in a fixed cell, 6 runs (cell with vacuum): from 15 s (60 atoms, 6 k-points, 5 steps) to 58 s (60 atoms, 9 k-points, 7 steps) on 16 vCPUs, summing to 4.2 min.", "r²SCAN single point, 11 runs: from 4 s (20 atoms, 4×4×4 k-mesh) to 2.6 min (100 atoms, 16 k-points, cell with vacuum) on 16 vCPUs, summing to 7.2 min.", "r²SCAN single point, 2 runs: 13 s (10 atoms, 108 k-points) and 37 s (40 atoms, 4 k-points, cell with vacuum) on 4 vCPUs (Intel Xeon).", "r²SCAN single point with band energies, 3 runs (bands at 20 k-points, cell with vacuum): from 75 s (60 atoms, 12 k-points) to 3.1 min (100 atoms, 16 k-points) on 16 vCPUs (Intel Xeon), summing to 6.0 min.", "r²SCAN single point with band energies, 2 runs (10 atoms, bands at 1 k-point): 8 s (48 k-points) and 12 s (108 k-points) on 4 vCPUs (Intel Xeon).", "HSE06 single point with band energies (10 atoms, 108 k-points, bands at 5 k-points): 26 s on 16 vCPUs (Intel Xeon).", "HSE06 single point, 3 runs (cell with vacuum): from 41 s (40 atoms, 9 k-points) to 4.3 min (60 atoms, 6 k-points) on 16 vCPUs, summing to 6.2 min.", "Together these used 8.8 vCPU-hours.", "These runs were for 3 cuts of its faces together."]}}